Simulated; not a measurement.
{"formula": "LiVI4", "space_group": "P-1", "property": "one free layer's structure and bands, and the energy to peel it off the crystal", "method": {"name": "r²SCAN+U+rVV10 (U = 1 eV on V), with HSE06 for the gap that is marked so", "program": "dft", "known_error": "Layers with moments or a Hubbard U are all but untested against measurement, and in our tests of r²SCAN+rVV10 on others its exfoliation energies lay within the wide scatter of measurements for three crystals and 35% under the one measurement for a fourth, the gaps of 11 monolayers were on average a fifth narrower than tunnelling spectra give on a substrate (which itself narrows them), and the ionisation energies of three dichalcogenides were within 0.15 eV of the usual values on a substrate, so that with the narrow gaps their affinities came out 0.4 to 0.6 eV too large, while wide-gap BN's ionisation energy was 1.5 eV too small. Those tests were all without HSE06."}, "notes": ["Here k is in the reciprocal vectors of the layer's cell.", "The layer's gap and levels depend on the Hubbard U, and on the program: in our tests on three such layers, two programs' gaps differed by 0.03 to 0.5 eV.", "The layer's other figures leave out spin–orbit coupling.", "The free layer keeps the order of spins that it has within the crystal, and no other was tried.", "The shortest contact between the crystal's layers is I–I.", "The layer was relaxed with about 14 Å of vacuum between its images, keeping its symmetry, and wasn't tested for distortions or unstable vibrations. Its cell is converged to about 0.3% by its stress, with any steps made between relaxations in fixed cells.", "The space group and the ground state are the bulk crystal's, as are the sizes of the errors in the later notes, though their warnings about the method hold for the layer too.", "The remaining notes are on the crystal's structure and ground state.", "In our tests on five chlorides and bromides, the gap in r²SCAN with a U was up to 1.5 eV too narrow.", "With spin–orbit coupling a gap in r²SCAN+U+rVV10 is usually too narrow, so it needn't be nearer the real one than the gap without.", "r²SCAN+U+rVV10 can choose the wrong magnetic order, or give one to a crystal that really has none.", "With a U, an order of the d orbitals can distort a crystal far more than it really does."], "caution": "Some of these results are doubtful; see the notes after them.", "structure": {"free_layer": {"layer_group_in_its_standard_setting": "p-1", "cell": {"a": 4.056, "b": 7.107, "gamma": 89.99}, "columns": ["element", "x", "y", "height_Å", "moment_within_its_sphere_μB"], "atoms": [["Li", 0.0, 0.0, 0.0, 0.0], ["V", 0.5, 0.5, 0.0, 2.05], ["I", 0.9932, 0.6562, -1.613, -0.05], ["I", 0.5037, 0.1875, -1.608, -0.05], ["I", 0.4963, 0.8125, 1.608, -0.05], ["I", 0.0068, 0.3438, 1.613, -0.05]], "relaxed_in": "r²SCAN+U+rVV10 (U = 1 eV on V)"}, "bulk_crystal": {"cell": {"a": 4.059, "b": 6.681, "c": 7.088, "alpha": 89.21, "beta": 89.88, "gamma": 89.1}, "sites": [["Li", "1a", 0, 0, 0], ["V", "1f", 0.5, 0, 0.5], ["I", "2i", 0.0008, 0.2388, 0.6546], ["I", "2i", 0.4902, 0.2429, 0.183]], "relaxed_in": "r²SCAN+U+rVV10 (U = 1 eV on V)", "starting_structure": "a calculated one from the Alexandria database"}}, "values": {"exfoliation_energy_meV_per_Å2": 13.7, "exfoliation_energy_meV_per_atom": 66, "layer_band_gap_eV": 0.72, "layer_gap_is_direct": false, "layer_least_direct_gap_within_one_spin_eV": 0.98, "layer_valence_top_at": "Γ", "layer_conduction_bottom_at": "a point near k = (0.31, −0.29)", "layer_band_gap_hse06_eV": 1.46, "layer_band_gap_with_spin_orbit_eV": 0.47, "layer_ionisation_energy_eV": 6.23, "layer_electron_affinity_eV": 5.51, "layer_magnetic_order": "ferromagnetic", "layer_net_moment_μB_per_formula_unit": 2.0, "layer_thickness_between_outermost_nuclei_Å": 3.23, "layer_strain_when_freed_percent": {"least": -0.1, "greatest": 0.3}, "layer_spacing_in_the_crystal_Å": 6.68, "shortest_contact_between_layers_Å": 4.09}, "ground_state": {"method": "r²SCAN+U+rVV10", "program": "dft", "energy_above_hull_meV_per_atom": 9, "magnetic_order": "ferromagnetic", "kind_of_order_is_decided_in_this_method": false}, "notes_on_the_results": {"notes": ["Where the edges lie is less sure than the gap, since other valleys may come close.", "In HSE06, by the DFT code, at the same positions and without spin–orbit coupling, the layer's gap is 1.46 eV. The crystal's gap in HSE06 is 1.39 eV.", "In the DFT code's r²SCAN+U+rVV10, the layer's gap is 0.47 eV with spin–orbit coupling and 0.72 eV without. The run with the coupling was started with the spins along the layer's normal.", "Its electrons with a Hubbard U keep the orbitals that they fill in the crystal.", "The remaining notes are on the crystal's structure and ground state.", "The crystal's relaxation began in space group P2/m with 6 atoms in the primitive cell, and didn't keep that symmetry.", "The magnetic order is undecided, since the lowest states are too close to rank with confidence.", "The gap depends on the order: in r²SCAN+U+rVV10 and on the same k-points, another state, with opposed spins and no net moment, has a gap that is 0.07 eV wider."]}, "run_times": {"this_property": ["r²SCAN+U+rVV10 single point, 10 runs (6 atoms, spin-polarised): from 17 s (40 k-points, cell with vacuum) to 47 s (240 k-points) on 16 vCPUs (Intel Xeon), summing to 4.6 min.", "r²SCAN+U+rVV10 relaxation in a fixed cell, 5 runs (6 atoms, 40 k-points, spin-polarised, cell with vacuum): from 26 s to 1.7 min (both of those: 4 steps) on 16 vCPUs (Intel Xeon), summing to 4.1 min.", "r²SCAN+U+rVV10 single point with band energies, 5 runs (6 atoms, spin-polarised): from 12 s (24 k-points, bands at 18 k-points) to 57 s (40 k-points, bands at 135 k-points, cell with vacuum) on 16 vCPUs (Intel Xeon), summing to 2.6 min.", "HSE06 single point with band energies, 2 runs (6 atoms, spin-polarised): 58 s (40 k-points, bands at 2 k-points) and 79 s (18 k-points, bands at 6 k-points, cell with vacuum) on 16 vCPUs (Intel Xeon).", "r²SCAN+U+rVV10+SOC single point with band energies, 2 runs (6 atoms, 24 k-points): 43 s (bands at 18 k-points) and 46 s (with a search for the band edges over many further k-points) on 16 vCPUs (Intel Xeon).", "Together these used 4.0 vCPU-hours."]}}